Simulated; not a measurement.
{"formula": "Rb3AlF7", "space_group": "P4/mbm", "property": "plasma frequency and Fermi velocity", "method": {"name": "r²SCAN", "program": "The DFT code and BoltzTraP2 26.3.1", "known_error": "In our tests on 28 metals, its plasma frequencies missed the measured ones by 13% in the median and were mostly too high, most of all in the magnets Fe and FeSn, at 1.7 and 2.6 times the measured."}, "notes": ["BoltzTraP2 interpolated the bands from 384 irreducible k-points. The sums over the Fermi surface are at 300 K, without spin–orbit coupling. The plasma frequency is Drude's, unscreened. All electrons are taken to have one mean free path λ, which isn't calculated. Correlations that make electrons heavier are left out.", "These are the figures of the magnetic order that is given, and can change much with that order.", "The remaining notes are on the crystal's structure and ground state.", "r²SCAN can give a metal moments that are too large, or that the real one lacks, and can choose the wrong order."], "caution": "The crystal's structure or ground state is in some doubt; see the notes after the results.", "structure": {"cell": {"a": 7.901, "c": 5.917}, "sites": [["Rb", "2a", 0, 0, 0], ["Rb", "4h", 0.1863, 0.6863, 0.5], ["Al", "2d", 0, 0.5, 0], ["F", "2b", 0, 0, 0.5], ["F", "4g", 0.1606, 0.6606, 0], ["F", "8k", 0.3883, 0.8883, 0.2204]], "relaxed_in": "r²SCAN", "starting_structure": "a calculated one from the Alexandria database"}, "values": {"plasma_frequency_eV": 0.68, "rms_fermi_velocity_1e5_m_per_s": 0.51, "resistivity_times_mean_free_path_1e-16_ohm_m2": 60.4, "lowest_plasma_frequency_eV": 0.29, "highest_plasma_frequency_eV": 0.8, "resistivity_times_mean_free_path_along_best_axis_1e-16_ohm_m2": 43.7, "resistivity_times_mean_free_path_along_worst_axis_1e-16_ohm_m2": 257, "spin_polarisation_of_current_percent": -100}, "ground_state": {"method": "r²SCAN", "program": "dft", "energy_above_hull_meV_per_atom": 56, "magnetic_order": "ferromagnetic", "kind_of_order_is_decided_in_this_method": false}, "notes_on_the_results": {"notes": ["The plasma frequency is 0.80 eV in the ab plane and 0.29 along c, with a root mean square of 0.68.", "The resistivity times λ is 43.7 × 10⁻¹⁶ Ω m² in the ab plane and 257 along c, with a harmonic mean of 60.4.", "The mean plasma frequency is 0.00 eV for the majority spin and 0.68 eV for the minority spin, which add in squares. In these sums the two spins have 0.00 and 1.13 states per eV and atom. With one relaxation time, the current's spin polarisation is 100%, in favour of the minority spin.", "The remaining notes are on the crystal's structure and ground state.", "The magnetic order is undecided, since the lowest states are too close to rank with confidence.", "The ground state's Fermi level lies less than 0.1 eV below a gap of about 7.8 eV, with 2 holes between them for every 22 atoms. The crystal's carriers and moments are those of holes in its anions' p bands. A functional without exact exchange spreads such holes too far, and so can a hybrid on the same symmetric structure. A real crystal would probably trap them, on single anions or in bonds between two, and not be a magnetic metal."]}, "run_times": {"this_property": ["r²SCAN single point with band energies, 7 runs (22 atoms, 250 k-points, spin-polarised): from 30 s (bands at 30 k-points) to 2.0 min (bands at 320 k-points) on 16 vCPUs (Intel Xeon), summing to 8.5 min.", "BoltzTraP2, band interpolation and Boltzmann transport, 4 runs (22 atoms, 22 bands): from 4 s (70 irreducible k-points) to 8 s (384 irreducible k-points) on 4 vCPUs (AMD EPYC), summing to 22 s.", "Together these used 2.3 vCPU-hours."]}}